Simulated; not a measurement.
{"material": "amorphous SiO₂/largely crystalline HfO₂ with an oxide layer of 50% La and 50% Lu, at 3.6×10¹⁴ cations/cm²", "family": "thinner and thicker dipole layers between amorphous silica and largely crystalline hafnia", "design": {"dopant": "Lu", "codopant": "La", "share": 50, "cations": 4}, "added_cations_1e14_per_cm2": {"La": 1.81, "Lu": 1.81}, "method": "Learned potentials made this structure. NEP89 quenched the two films, and PET-MAD relaxed them, and then, with every mass set to 25 u, melted the middle of the stack at 5000 K, held it at 3200 K for 4.5 ps, cooled it to 1400 K in 9 ps and then to 100 K, and relaxed it. r²SCAN at 500 eV (PAW, Γ point, dipole correction) then relaxed it for up to 12 steps, towards 0.12 eV/Å. Atoms tagged 0 stayed where the potentials put them, and those tagged 2 moved as one body. The undoped stacks' and crystalline oxides' values were calculated beforehand in the DFT code, with the same PAW files. A threshold shift is the vacuum step of a blank, which is the same stack with a layer of HfO₂, less this stack's. The blank's layer has as many cations as this one. What HSE06 adds to the blank is taken from a blank with eight. No cell was tested for whether bonds still join the silica to the hafnia.", "check_against_measurements": "At this dose the method failed its check. With La, Al and Y, mean shifts from the blank were 0.165 V off, where predicting no shift gives 0.166, though the three came out in the measured order. From the stack with no layer, which wasn't the check's zero, they were 0.05 V off. The measured values were interpolated or scaled from other doses, and the other elements and quantities are unchecked at this one. Measured with La alone, in other stacks: −55 mV for each 10¹⁴/cm² (Suarez-Segovia et al., IEEE Electron Device Letters), and −0.35 V from a cap of unknown dose (Sato et al., VLSI Symposium 2008). No measured shift was compared for Lu.", "limits": "There is no silicon channel, gate metal or fixed charge, and the layer was put at the interface by hand. The potentials have no explicit long-range electrostatics. PET-MAD's energies favour large dipoles more than r²SCAN's do, so it probably exaggerates differences between layers. The slab's free faces can set its gap. The melt's height is fixed by an assumed volume for each oxide, which the added thickness mostly repeats.", "note": "This is one small glass. Its step scatters from glass to glass by 0.6 to 1.2 V, depending on the layer, so only the mean of many is a prediction. A state's shares are as the DFT code divides it among the atoms, and another division would give other shares.", "zero_of_the_shifts": "The blank only adds HfO₂ to HfO₂, which should shift nothing, yet its vacuum step lies 0.21 ± 0.05 V from that of the stack with no layer, for an unknown cause. So the zero of these shifts is unsure by about that much, and those from the blank were mostly more negative than the measured ones.", "threshold_shift_of_all_cells_V": {"mean": -0.319, "standard_error": 0.07, "cells": 128, "mean_from_the_stack_with_no_layer": -0.106}, "r2SCAN": {"vacuum_step_hafnia_less_silica_eV": -1.247, "slab_gap_eV": 4.053, "highest_filled_state_shares": {"Si": 0.0, "O": 0.92, "Hf": 0.02, "La": 0.04, "Lu": 0.02}, "lowest_empty_state_shares": {"Si": 0.0, "O": 0.39, "Hf": 0.61, "La": 0.0, "Lu": 0.0}, "threshold_shift_V": 0.066, "largest_force_left_eV_per_angstrom": 0.804, "dopants": {"La": {"effective_coordination_number": 5.33, "oxygen_bond_angstrom": 2.404, "share_of_its_oxygens_on_Si": 0.27, "share_of_its_oxygens_on_Hf": 0.73}, "Lu": {"effective_coordination_number": 5.51, "oxygen_bond_angstrom": 2.288, "share_of_its_oxygens_on_Si": 0.33, "share_of_its_oxygens_on_Hf": 0.67}}, "Si_O_Si_bridges": 46, "oxygens_on_one_Si": 4, "O_O_bonds": 0}, "structure_from_the_learned_potentials": {"cell_angstrom": [10.5, 10.5, 28.0], "elements": "Si O O O O O O O O O Si Si O Si O O O O O Si O O Si Si Si O O Si O O O O O Si Si Si Si O O O Si O Si O O Si O Si O O O O O O O Si Si O O Si O Si Si O O Si O O O O O Si Hf Hf O Hf Hf O O O Hf O Hf O O O O O O O O O O O Hf Hf O O O O O O O O O O O Hf O O O Hf O Hf Hf O Hf O O Hf O Hf Hf O O Hf O O Hf O O Hf Hf O Hf O O O Hf O Hf O O Hf O La Lu Lu O O O O La O", "tags": "0100100000001111101000011001101000111101010101101010101100100110000111101112121222122222222111221122211212211212121112121222111221112121111212211111111111", "positions_angstrom": [[1.001, 0.464, 6.32], [0.724, 9.09, 9.986], [0.733, 9.462, 5.694], [10.414, 1.648, 5.979], [10.371, 8.861, 15.568], [9.079, 9.995, 8.658], [3.467, 5.588, 7.533], [7.79, 6.24, 5.332], [2.524, 7.428, 5.707], [0.857, 7.606, 7.645], [3.625, 1.691, 6.784], [9.263, 5.832, 5.915], [8.574, 1.026, 12.271], [3.92, 9.418, 12.776], [6.116, 2.231, 12.324], [8.267, 3.628, 12.358], [6.788, 5.886, 12.174], [1.061, 4.887, 7.882], [10.48, 1.01, 10.376], [0.24, 6.236, 8.275], [2.949, 3.075, 7.271], [9.174, 3.035, 8.012], [0.988, 7.881, 6.043], [8.008, 5.081, 11.586], [2.987, 4.445, 11.404], [4.939, 6.402, 5.384], [7.831, 2.153, 5.954], [10.199, 0.913, 12.012], [0.249, 6.323, 9.862], [4.55, 7.909, 7.464], [4.693, 1.601, 10.279], [6.599, 3.22, 8.012], [0.977, 0.293, 7.926], [2.572, 4.368, 8.145], [7.638, 2.244, 11.771], [0.073, 10.376, 9.214], [0.396, 6.021, 11.432], [7.251, 9.064, 10.522], [10.41, 6.859, 5.322], [2.654, 9.275, 11.776], [3.802, 6.824, 6.499], [7.736, 2.25, 10.152], [9.294, 2.764, 6.388], [8.01, 4.734, 9.939], [5.089, 1.95, 6.116], [5.725, 8.483, 10.688], [2.917, 4.265, 9.748], [7.906, 3.385, 8.989], [0.468, 2.023, 12.836], [3.947, 0.714, 8.017], [3.647, 8.73, 14.172], [9.305, 6.053, 7.539], [4.296, 0.49, 12.715], [6.349, 5.993, 7.494], [1.39, 4.793, 11.795], [4.604, 1.846, 11.87], [7.565, 9.588, 8.988], [6.233, 4.165, 5.557], [0.947, 7.401, 12.138], [6.339, 5.727, 5.888], [6.504, 0.295, 8.762], [4.956, 0.427, 9.222], [1.112, 8.924, 11.547], [2.498, 0.951, 5.872], [7.126, 8.416, 7.969], [6.422, 2.822, 6.425], [9.533, 4.225, 5.663], [9.413, 5.826, 12.005], [5.643, 7.144, 9.788], [0.145, 9.88, 12.43], [4.682, 9.521, 9.982], [5.906, 7.376, 8.199], [1.736, 2.737, 18.38], [8.822, 2.834, 18.565], [6.969, 6.054, 15.053], [8.828, 7.002, 22.249], [5.155, 8.078, 18.638], [1.824, 8.256, 20.664], [6.997, 9.103, 18.915], [1.827, 0.282, 20.859], [3.577, 9.668, 21.148], [5.326, 8.256, 20.666], [7.065, 5.239, 16.838], [0.08, 5.852, 22.672], [3.577, 3.045, 22.619], [8.827, 5.53, 20.863], [0.077, 8.292, 22.621], [5.325, 3.006, 20.663], [7.073, 3.044, 22.619], [7.076, 8.295, 22.624], [3.578, 0.605, 22.673], [3.862, 5.575, 12.104], [3.515, 4.132, 18.798], [7.277, 9.329, 15.395], [3.577, 4.417, 21.148], [0.077, 9.667, 21.151], [1.95, 1.279, 16.829], [3.526, 6.889, 18.803], [0.078, 3.044, 22.617], [7.076, 0.605, 22.678], [1.827, 3.007, 20.663], [8.822, 9.972, 17.456], [0.06, 4.168, 19.018], [3.578, 5.854, 22.675], [5.652, 6.449, 17.63], [8.826, 8.256, 20.666], [5.329, 0.281, 20.859], [0.169, 0.068, 16.755], [5.364, 4.036, 16.857], [5.326, 5.531, 20.86], [3.834, 6.035, 15.283], [7.076, 9.667, 21.153], [3.53, 9.437, 19.07], [1.828, 7.002, 22.246], [5.368, 2.722, 18.402], [8.843, 4.074, 16.896], [6.826, 10.33, 16.982], [8.826, 0.28, 20.864], [5.08, 9.236, 17.048], [5.328, 1.752, 22.246], [0.032, 6.934, 18.704], [8.827, 1.753, 22.248], [5.326, 7.002, 22.249], [7.075, 5.856, 22.673], [3.573, 1.645, 18.778], [3.553, 0.18, 17.394], [7.229, 1.626, 18.285], [0.078, 0.605, 22.673], [1.828, 1.754, 22.246], [0.233, 9.427, 18.99], [2.063, 9.203, 16.933], [1.805, 7.99, 18.561], [7.075, 4.418, 21.148], [10.447, 1.647, 18.386], [0.078, 4.418, 21.147], [5.235, 1.239, 16.863], [7.072, 4.165, 18.965], [10.298, 5.958, 15.302], [9.004, 8.339, 18.597], [1.83, 5.532, 20.856], [0.035, 5.453, 17.253], [3.573, 8.296, 22.618], [8.826, 3.006, 20.664], [3.796, 5.514, 17.225], [9.877, 1.414, 15.594], [1.775, 7.547, 14.968], [8.569, 7.687, 15.216], [5.194, 6.381, 13.551], [3.482, 3.001, 12.057], [1.365, 3.928, 16.766], [5.196, 8.41, 12.231], [8.424, 6.876, 17.248], [10.46, 3.24, 14.627], [1.862, 6.477, 17.074]]}, "structure_after_r2SCAN": {"cell_angstrom": [10.5, 10.5, 28.0], "elements": "Si O O O O O O O O O Si Si O Si O O O O O Si O O Si Si Si O O Si O O O O O Si Si Si Si O O O Si O Si O O Si O Si O O O O O O O Si Si O O Si O Si Si O O Si O O O O O Si Hf Hf O Hf Hf O O O Hf O Hf O O O O O O O O O O O Hf Hf O O O O O O O O O O O Hf O O O Hf O Hf Hf O Hf O O Hf O Hf Hf O O Hf O O Hf O O Hf Hf O Hf O O O Hf O Hf O O Hf O La Lu Lu O O O O La O", "tags": "0100100000001111101000011001101000111101010101101010101100100110000111101112121222122222222111221122211212211212121112121222111221112121111212211111111111", "positions_angstrom": [[1.001, 0.464, 6.32], [0.731, 9.018, 9.884], [0.733, 9.462, 5.694], [10.414, 1.648, 5.979], [10.071, 7.885, 14.948], [9.079, 9.995, 8.658], [3.467, 5.588, 7.533], [7.79, 6.24, 5.332], [2.524, 7.428, 5.707], [0.857, 7.606, 7.645], [3.625, 1.691, 6.784], [9.263, 5.832, 5.915], [8.689, 1.167, 12.287], [3.778, 9.436, 12.77], [6.152, 2.088, 12.339], [8.136, 3.688, 12.321], [7.073, 6.214, 12.198], [1.061, 4.887, 7.882], [10.47, 0.998, 10.257], [0.24, 6.236, 8.275], [2.949, 3.075, 7.271], [9.174, 3.035, 8.012], [0.988, 7.881, 6.043], [8.062, 5.145, 11.545], [3.108, 4.469, 11.375], [4.939, 6.402, 5.384], [7.831, 2.153, 5.954], [10.26, 0.823, 11.858], [0.186, 6.278, 9.849], [4.55, 7.909, 7.464], [4.693, 1.549, 10.31], [6.599, 3.22, 8.012], [0.977, 0.293, 7.926], [2.572, 4.368, 8.145], [7.63, 2.257, 11.743], [0.08, 10.319, 9.163], [0.477, 5.96, 11.378], [7.215, 9.077, 10.528], [10.41, 6.859, 5.322], [2.612, 9.384, 11.646], [3.802, 6.824, 6.499], [7.741, 2.248, 10.137], [9.294, 2.764, 6.388], [8.017, 4.756, 9.928], [5.089, 1.95, 6.116], [5.682, 8.48, 10.7], [2.964, 4.264, 9.731], [7.906, 3.385, 8.989], [0.721, 1.794, 12.648], [3.947, 0.714, 8.017], [3.29, 8.777, 14.138], [9.305, 6.053, 7.539], [4.224, 0.499, 12.782], [6.349, 5.993, 7.494], [1.501, 4.793, 11.786], [4.609, 1.804, 11.899], [7.565, 9.588, 8.988], [6.233, 4.165, 5.557], [1.055, 7.35, 12.011], [6.339, 5.727, 5.888], [6.504, 0.295, 8.762], [4.952, 0.405, 9.218], [1.111, 8.886, 11.446], [2.498, 0.951, 5.872], [7.126, 8.416, 7.969], [6.422, 2.822, 6.425], [9.533, 4.225, 5.663], [9.527, 5.752, 12.04], [5.652, 7.135, 9.792], [0.006, 9.753, 12.249], [4.665, 9.484, 9.92], [5.906, 7.376, 8.199], [1.476, 1.724, 17.822], [8.524, 1.772, 18.012], [6.7, 4.968, 14.664], [8.507, 5.996, 21.675], [4.846, 7.112, 18.093], [1.503, 7.25, 20.091], [6.692, 8.11, 18.323], [1.506, -0.725, 20.286], [3.256, 8.662, 20.575], [5.006, 7.25, 20.093], [6.778, 4.216, 16.45], [-0.241, 4.846, 22.099], [3.256, 2.039, 22.046], [8.506, 4.523, 20.289], [-0.244, 7.286, 22.048], [5.004, 2.0, 20.09], [6.752, 2.038, 22.045], [6.755, 7.288, 22.05], [3.257, -0.401, 22.099], [3.976, 5.633, 12.022], [3.194, 3.151, 18.321], [6.811, 7.936, 14.793], [3.256, 3.411, 20.575], [-0.244, 8.661, 20.577], [1.615, 0.299, 16.226], [3.217, 5.916, 18.299], [-0.243, 2.038, 22.044], [6.755, -0.401, 22.104], [1.506, 2.001, 20.09], [8.478, 8.925, 16.78], [-0.263, 3.17, 18.473], [3.257, 4.848, 22.102], [5.411, 5.41, 17.281], [8.505, 7.25, 20.093], [5.008, -0.725, 20.285], [-0.17, -0.9, 16.161], [5.017, 3.055, 16.332], [5.005, 4.525, 20.286], [3.727, 5.6, 15.014], [6.756, 8.661, 20.579], [3.216, 8.487, 18.45], [1.508, 5.995, 21.673], [5.099, 1.664, 17.801], [8.568, 3.086, 16.409], [6.514, 9.237, 16.29], [8.505, -0.726, 20.29], [4.785, 8.177, 16.449], [5.007, 0.746, 21.673], [-0.259, 5.987, 18.28], [8.506, 0.746, 21.675], [5.005, 5.996, 21.675], [6.754, 4.849, 22.099], [3.317, 0.643, 18.06], [3.257, -0.826, 16.616], [6.93, 0.582, 17.705], [-0.243, -0.402, 22.1], [1.507, 0.748, 21.673], [-0.113, 8.46, 18.4], [1.72, 8.222, 16.375], [1.509, 7.052, 18.028], [6.754, 3.412, 20.574], [10.173, 0.639, 17.859], [-0.243, 3.412, 20.574], [5.013, 0.191, 16.184], [6.766, 3.114, 18.404], [10.045, 4.975, 14.856], [8.677, 7.358, 18.021], [1.509, 4.526, 20.283], [-0.278, 4.548, 16.876], [3.252, 7.289, 22.045], [8.505, 2.0, 20.091], [3.486, 4.555, 16.786], [9.493, 0.475, 15.127], [1.639, 6.739, 14.552], [8.45, 6.492, 14.461], [5.269, 6.392, 13.609], [3.596, 3.049, 12.054], [1.148, 3.019, 16.307], [5.067, 8.462, 12.218], [8.22, 5.817, 16.747], [10.159, 2.517, 14.429], [1.542, 5.522, 16.599]]}, "run_times": ["melt and quench of 2 cells with the learned potential PET-MAD, 64 runs (154 atoms): 2,233 to 4,545 s each on 4 vCPUs (AMD EPYC, Intel Xeon).", "r²SCAN relaxation, 128 runs (154 atoms): 103 to 852 s each on 16 vCPUs (AMD EPYC, Intel Xeon).", "HSE06 single point, 4 runs (154 atoms): 422 to 694 s each on 16 vCPUs (AMD EPYC)."]}